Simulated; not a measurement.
{"formula": "AgBrCl2", "space_group": "R-3m", "property": "orbital make-up of the electronic states", "method": {"name": "r²SCAN+rVV10, with Löwdin's projections of the states", "program": "our DFT code", "known_error": "In our tests on 61 crystals, our DFT code and VASP agreed within 0.05 eV on a centre and 1 point on a share nine times in ten, but another choice of orbitals often changes a share by 10 to 60% of itself, and typically moves a centre by 0.1 eV, or by 0.3 for an early metal's d and 0.7 for a metal's p."}, "notes": ["Our DFT code projects the states on free atoms' orbitals, made orthogonal by Löwdin's method, and our own script averages over energy, so counts and shares are approximate.", "A shell's centre is the mean energy of the middle 80% of its filled states, over all its element's atoms, and its marks are the means around their 10% and 90% points. Its count includes its share of the bonds, so a formally empty shell has one too.", "Energies are from the valence-band top, and states are counted down to −12 eV, or −17 for Br 4p and Cl 3p. A shell may have gaps between its marks, so its centre is a mean and needn't be a level. Weight in a distant band can pull a mark far out, and the centre too.", "The shares of the highest filled and the lowest empty state are means over any states that are degenerate with them. Those within 0.3 eV can differ, since a flatter band nearby can outweigh that state.", "The rest of the states lies in shells that aren't named, such as most elements' outer s, or in no orbital, as between the atoms. Most metals' empty p shells aren't projected on, so their neighbours' counts and shares take in part of that weight.", "These states are calculated without spin–orbit coupling, which would split Br 4p."], "caution": "The crystal's structure or ground state is in some doubt; see the notes after the results.", "structure": {"cell": {"a": 3.995, "c": 23.058}, "sites": [["Ag", "3a", 0, 0, 0], ["Br", "3b", 0, 0, 0.5], ["Cl", "6c", 0, 0, 0.3951]], "relaxed_in": "r²SCAN+rVV10", "starting_structure": "a calculated one from the Open Quantum Materials Database"}, "values": {"filled_shells": {"Ag 4d": {"electrons_per_atom": 9.9, "centre_eV": -2.37, "lower_mark_eV": -4.1, "upper_mark_eV": -1.0}, "Br 4p": {"electrons_per_atom": 4.9, "centre_eV": -2.3, "lower_mark_eV": -5.9, "upper_mark_eV": -0.6}, "Cl 3p": {"electrons_per_atom": 5.4, "centre_eV": -3.49, "lower_mark_eV": -5.5, "upper_mark_eV": -0.9}}, "shares_within_0.3_eV_of_the_valence_band_top_percent": {"Cl 3p": 39, "Br 4p": 34, "Ag 4d": 26}, "shares_within_0.3_eV_of_the_conduction_band_bottom_percent": {"Br 4p": 45, "Cl 3p": 21, "Ag 4d": 3, "the rest": 31}, "shares_of_the_highest_filled_state_percent": {"Cl 3p": 38, "Br 4p": 37, "Ag 4d": 24}, "shares_of_the_lowest_empty_state_percent": {"Br 4p": 44, "Cl 3p": 15, "Ag 4d": 3, "the rest": 38}}, "ground_state": {"method": "r²SCAN+rVV10", "program": "our DFT code", "energy_above_hull_meV_per_atom": 60, "magnetic_order": "none"}, "notes_on_the_results": {"notes": ["The remaining notes are on the crystal's structure and ground state.", "At its size, the gap in r²SCAN+rVV10 is typically 20 to 40% too narrow, by our tests, and can be under half the real one."]}, "run_times": {"this_property": ["Our DFT code, r²SCAN+rVV10 single point with density of states (4 atoms, 9×9×9 k-mesh, 16×16×16 k-mesh for the density of states): 11 s on 16 vCPUs (Intel Xeon)."]}}